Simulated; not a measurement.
{"formula": "K3TcO4", "space_group": "Pmn2_1", "property": "spin–orbit splittings at the band edges", "method": {"name": "r²SCAN with spin–orbit coupling", "program": "dft", "known_error": "In our tests on 11 semiconductors with no atom heavier than tellurium, r²SCAN's split-off energies were typically 5% under the measured ones (in Carrier and Wei, arXiv:cond-mat/0403409), while its gaps are usually too narrow, and its spin splittings have had only one test against measurement (Sakano et al., arXiv:1205.3005)."}, "notes": ["The bands, and so the gap, were made self-consistent with spin–orbit coupling, with no atom moved.", "Coordinates of k are in the reciprocal axes of the conventional cell.", "The remaining notes are on the crystal's structure and ground state.", "The gap in r²SCAN is typically 20 to 30% too narrow, by our tests."], "values": {"r²SCAN_gap_without_the_coupling_eV": 1.21, "r²SCAN_gap_with_the_coupling_eV": 1.21, "valence_top_at": "Γ", "conduction_bottom_at": "near k = (0, 0.5, 0.29)", "valence_spin_splitting_meV": 0, "valence_spin_splitting_coefficient_α_eV_Å": "under 0.05", "conduction_spin_splitting_meV": 0}, "structure": {"cell": {"a": 8.824, "b": 6.158, "c": 5.668}, "sites": [["K", "2a", 0, 0.1989, 0], ["K", "4b", 0.2446, 0.309, 0.4721], ["Tc", "2a", 0, 0.7879, 0.4357], ["O", "2a", 0, 0.0781, 0.4754], ["O", "2a", 0, 0.59, 0.2], ["O", "4b", 0.1955, 0.7428, 0.5205]], "relaxed_in": "r²SCAN", "starting_structure": "a calculated one from the Alexandria database"}, "ground_state": {"method": "r²SCAN", "program": "dft", "energy_above_hull_meV_per_atom": 13, "magnetic_order": "none"}, "notes_on_the_results": {"notes": ["Without the coupling, neither edge is a threefold level that lies clear of the other bands, so no split-off energy is given.", "Spins at the valence edge: the band's two branches lie within 1 meV of each other. Near Γ they have no splitting that is linear in k, or one with a coefficient under 0.05 eV Å. The fit gives about 0.033, which is too small to be resolved here.", "Spins at the conduction edge: the band's two branches lie within 1 meV of each other. The edge is a valley away from the k-points at which time reversal makes them meet, so it has no linear coefficient.", "The remaining notes are on the crystal's structure and ground state.", "Another structure of this formula, one built by analogy with a form of K₃MnO₄, in space group I-42m, lies 6 meV per atom below the crystal."]}, "run_times": {"this_property": ["r²SCAN+SOC single point with band energies (16 atoms, 36 k-points, with a search for the band edges over many further k-points): 50 s on 16 vCPUs (AMD EPYC)."]}}